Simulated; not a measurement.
{"material": "amorphous Ta₀.₆P₀.₄O₂.₅ on GaN", "family": "amorphous insulators on GaN and silicon carbide", "design": {"channel": "GaN", "host": "Ta", "guest": "P", "share": 0.4, "nitrogen": 0}, "what": "one periodic stack of amorphous Ta₀.₆P₀.₄O₂.₅ and GaN(0001), with two interfaces", "formula": "Ga120Ta18H18N120O84P12", "method": "Quenched from the melt with the learned potential PET-MAD, and partly relaxed in r²SCAN with the channel's inner planes held. The barriers use this stack's line-up, HSE06 edges for the channel, and dielectric-dependent PBE0 edges for the vibrating glass. The channel is two mirrored halves, whose backs are capped with hydrogen and face each other across a gap.", "check_against_measurements": {"summary": "Barriers for holes were compared with 18 photoemission values from three groups, mostly of simple oxides on GaN. A change of insulator within one group's values was 0.63 eV off, against 1.03 eV for predicting no change, but among the metal oxides alone it was hardly better than predicting no change. Barriers for electrons failed the same check (1.6 eV off, no better than no change), and oxynitrides, the interface's own dipole and the other properties are unchecked.", "properties": {"barrier for holes": {"bar": "missed, with an error in a change of 0.63 eV, where 0.5 was allowed and predicting no change gives 1.03", "least_change_taken_as_resolved": "0.65 eV"}}, "failed": {"barrier for electrons": "an error in a change of 1.63 eV, against a bar of 0.50 and 1.60 for predicting no change"}}, "known_limit": "Against 12 measured cases on GaN and SiC, ten of this method's conduction edges were within about 0.8 eV, as often high as low. MgO's was about 3 eV too low, and that of an oxide of Al and Ti 1.5 eV too high. So a change in the barrier for electrons between insulators was no better than predicting none.", "caveats": ["By our own rule, a cell is partly crystallised if its cations' strongest Bragg peak is over half a perfect crystal's. Glassy ones have 0.15 to 0.4 of it, and some lie between.", "The hybrid's gaps of these glasses can miss those of real films by about 2 eV either way. Silica's is 9.9 eV against a measured 8.9 (Afanas'ev and Stesmans, 2000), and MgO's barriers on GaN are 2.3 eV for holes and 0.1 for electrons, against a measured 1.2 and 2.8 (Supardan and colleagues, 2019)."], "against_photoemission": "This very pair wasn't compared. In the check's Ta₂O₅ on GaN, the insulator's conduction edge over the channel's valence edge is 0.78 eV above one group's measured value, and the barrier for holes is 0.44 eV above one group's measured value. This design may miss by another amount.", "quench_ps": 13.8, "partly_crystallised": false, "strongest_bragg_peak_of_the_cations": 0.274, "barriers_ev": {"electrons": 1.632, "holes": 1.518}, "r2scan_gap_at_one_k_point_ev": 2.114, "largest_force_left_ev_angstrom": 0.091, "structure_from_learned_potential": {"lattice_angstrom": [[9.567, 5.524, 0.0], [-9.567, 5.524, 0.0], [0.0, 0.0, 47.753]], "sites_fractional": [["Ga", 0.9986, 0.502, 0.5875], ["Ga", 0.1744, 0.8403, 0.5893], ["Ga", 0.0023, 0.005, 0.5862], ["Ga", 0.167, 0.3362, 0.5869], ["Ga", 0.3357, 0.6648, 0.5872], ["Ga", 0.3349, 0.1693, 0.5882], ["Ga", 0.4975, 0.4983, 0.5863], ["Ga", 0.6739, 0.8415, 0.5887], ["Ga", 0.5088, 0.0072, 0.5879], ["Ga", 0.6694, 0.3363, 0.585], ["Ga", 0.8344, 0.6675, 0.5866], ["Ga", 0.8376, 0.1705, 0.5849], ["N", 0.1684, 0.6709, 0.5759], ["N", 0.3395, 0.0038, 0.5748], ["N", 0.1701, 0.1694, 0.574], ["N", 0.3334, 0.5, 0.572], ["N", 0.5041, 0.8372, 0.5757], ["N", 0.5002, 0.3317, 0.5736], ["N", 0.6673, 0.6704, 0.5754], ["N", 0.8359, 0.0019, 0.5721], ["N", 0.6711, 0.1706, 0.5729], ["N", 0.8357, 0.5039, 0.5722], ["N", 0.0048, 0.8364, 0.5756], ["N", 0.0024, 0.3395, 0.5735], ["Ga", 0.1668, 0.6673, 0.534], ["Ga", 0.3343, 0.0006, 0.5337], ["Ga", 0.1676, 0.1675, 0.5332], ["Ga", 0.333, 0.4998, 0.5325], ["Ga", 0.5009, 0.8339, 0.5339], ["Ga", 0.4994, 0.3326, 0.533], ["Ga", 0.6665, 0.6674, 0.5337], ["Ga", 0.8333, 0.9997, 0.5324], ["Ga", 0.667, 0.1669, 0.5326], ["Ga", 0.834, 0.5005, 0.5324], ["Ga", 0.0011, 0.8337, 0.5337], ["Ga", 0.0008, 0.3347, 0.5329], ["N", 0.0, 0.5, 0.5198], ["N", 0.1667, 0.8333, 0.5198], ["N", 0.0, 0.0, 0.5198], ["N", 0.1667, 0.3333, 0.5198], ["N", 0.3333, 0.6667, 0.5198], ["N", 0.3333, 0.1667, 0.5198], ["N", 0.5, 0.5, 0.5198], ["N", 0.6667, 0.8333, 0.5198], ["N", 0.5, 0.0, 0.5198], ["N", 0.6667, 0.3333, 0.5198], ["N", 0.8333, 0.6667, 0.5198], ["N", 0.8333, 0.1667, 0.5198], ["Ga", 0.0, 0.5, 0.4788], ["Ga", 0.1667, 0.8333, 0.4788], ["Ga", 0.0, 0.0, 0.4788], ["Ga", 0.1667, 0.3333, 0.4788], ["Ga", 0.3333, 0.6667, 0.4788], ["Ga", 0.3333, 0.1667, 0.4788], ["Ga", 0.5, 0.5, 0.4788], ["Ga", 0.6667, 0.8333, 0.4788], ["Ga", 0.5, 0.0, 0.4788], ["Ga", 0.6667, 0.3333, 0.4788], ["Ga", 0.8333, 0.6667, 0.4788], ["Ga", 0.8333, 0.1667, 0.4788], ["N", 0.1667, 0.6667, 0.4654], ["N", 0.3333, 1.0, 0.4654], ["N", 0.1667, 0.1667, 0.4654], ["N", 0.3333, 0.5, 0.4654], ["N", 0.5, 0.8333, 0.4654], ["N", 0.5, 0.3333, 0.4654], ["N", 0.6667, 0.6667, 0.4654], ["N", 0.8333, 1.0, 0.4654], ["N", 0.6667, 0.1667, 0.4654], ["N", 0.8333, 0.5, 0.4654], ["N", 0.0, 0.8333, 0.4654], ["N", 1.0, 0.3333, 0.4654], ["Ga", 0.1667, 0.6667, 0.4244], ["Ga", 0.3333, 1.0, 0.4244], ["Ga", 0.1667, 0.1667, 0.4244], ["Ga", 0.3333, 0.5, 0.4244], ["Ga", 0.5, 0.8333, 0.4244], ["Ga", 0.5, 0.3333, 0.4244], ["Ga", 0.6667, 0.6667, 0.4244], ["Ga", 0.8333, 1.0, 0.4244], ["Ga", 0.6667, 0.1667, 0.4244], ["Ga", 0.8333, 0.5, 0.4244], ["Ga", 0.0, 0.8333, 0.4244], ["Ga", 1.0, 0.3333, 0.4244], ["N", 0.0, 0.5, 0.411], ["N", 0.1667, 0.8333, 0.411], ["N", 0.0, 0.0, 0.411], ["N", 0.1667, 0.3333, 0.411], ["N", 0.3333, 0.6667, 0.411], ["N", 0.3333, 0.1667, 0.411], ["N", 0.5, 0.5, 0.411], ["N", 0.6667, 0.8333, 0.411], ["N", 0.5, 0.0, 0.411], ["N", 0.6667, 0.3333, 0.411], ["N", 0.8333, 0.6667, 0.411], ["N", 0.8333, 0.1667, 0.411], ["Ga", 0.0, 0.5, 0.37], ["Ga", 0.1667, 0.8333, 0.37], ["Ga", 0.0, 0.0, 0.37], ["Ga", 0.1667, 0.3333, 0.37], ["Ga", 0.3333, 0.6667, 0.37], ["Ga", 0.3333, 0.1667, 0.37], ["Ga", 0.5, 0.5, 0.37], ["Ga", 0.6667, 0.8333, 0.37], ["Ga", 0.5, 0.0, 0.37], ["Ga", 0.6667, 0.3333, 0.37], ["Ga", 0.8333, 0.6667, 0.37], ["Ga", 0.8333, 0.1667, 0.37], ["N", 0.1667, 0.6667, 0.3566], ["N", 0.3333, 1.0, 0.3566], ["N", 0.1667, 0.1667, 0.3566], ["N", 0.3333, 0.5, 0.3566], ["N", 0.5, 0.8333, 0.3566], ["N", 0.5, 0.3333, 0.3566], ["N", 0.6667, 0.6667, 0.3566], ["N", 0.8333, 1.0, 0.3566], ["N", 0.6667, 0.1667, 0.3566], ["N", 0.8333, 0.5, 0.3566], ["N", 0.0, 0.8333, 0.3566], ["N", 1.0, 0.3333, 0.3566], ["H", 0.3333, 1.0, 0.3352], ["H", 0.1667, 0.1667, 0.3352], ["H", 0.3333, 0.5, 0.3352], ["H", 0.5, 0.8333, 0.3352], ["H", 0.6667, 0.6667, 0.3352], ["H", 0.6667, 0.1667, 0.3352], ["H", 0.8333, 0.5, 0.3352], ["H", 0.0, 0.8333, 0.3352], ["H", 1.0, 0.3333, 0.3352], ["Ga", 0.002, 0.4974, 0.998], ["Ga", 0.1638, 0.8315, 0.9994], ["Ga", 0.9974, 0.9955, 0.0012], ["Ga", 0.1614, 0.3263, 0.9991], ["Ga", 0.331, 0.6653, 0.9998], ["Ga", 0.3307, 0.1634, 0.0009], ["Ga", 0.4966, 0.4927, 0.001], ["Ga", 0.6606, 0.8287, 0.0013], ["Ga", 0.4962, 0.9978, 0.0004], ["Ga", 0.6643, 0.33, 0.9995], ["Ga", 0.8287, 0.6668, 0.9975], ["Ga", 0.8284, 0.1595, 0.0013], ["N", 0.1638, 0.6644, 0.0132], ["N", 0.329, 0.9973, 0.0139], ["N", 0.1641, 0.163, 0.0139], ["N", 0.329, 0.4956, 0.0119], ["N", 0.4964, 0.8313, 0.0141], ["N", 0.4988, 0.3295, 0.0143], ["N", 0.6628, 0.6612, 0.0136], ["N", 0.829, 0.9927, 0.0143], ["N", 0.6639, 0.1642, 0.0132], ["N", 0.8334, 0.5002, 0.0107], ["N", 0.996, 0.8274, 0.0129], ["N", 0.9963, 0.3293, 0.0132], ["Ga", 0.1661, 0.6664, 0.0539], ["Ga", 0.3326, 0.9995, 0.0544], ["Ga", 0.1666, 0.1665, 0.0544], ["Ga", 0.3326, 0.4995, 0.0538], ["Ga", 0.4995, 0.8331, 0.0545], ["Ga", 0.5001, 0.3328, 0.0547], ["Ga", 0.6669, 0.666, 0.0543], ["Ga", 0.8328, 0.9989, 0.0548], ["Ga", 0.6661, 0.1664, 0.0542], ["Ga", 0.834, 0.5007, 0.053], ["Ga", 0.9995, 0.832, 0.0539], ["Ga", 0.9999, 0.3334, 0.054], ["N", 0.0, 0.5, 0.0678], ["N", 0.1667, 0.8333, 0.0678], ["N", 0.0, 0.0, 0.0678], ["N", 0.1667, 0.3333, 0.0678], ["N", 0.3333, 0.6667, 0.0678], ["N", 0.3333, 0.1667, 0.0678], ["N", 0.5, 0.5, 0.0678], ["N", 0.6667, 0.8333, 0.0678], ["N", 0.5, 0.0, 0.0678], ["N", 0.6667, 0.3333, 0.0678], ["N", 0.8333, 0.6667, 0.0678], ["N", 0.8333, 0.1667, 0.0678], ["Ga", 0.0, 0.5, 0.1088], ["Ga", 0.1667, 0.8333, 0.1088], ["Ga", 0.0, 0.0, 0.1088], ["Ga", 0.1667, 0.3333, 0.1088], ["Ga", 0.3333, 0.6667, 0.1088], ["Ga", 0.3333, 0.1667, 0.1088], ["Ga", 0.5, 0.5, 0.1088], ["Ga", 0.6667, 0.8333, 0.1088], ["Ga", 0.5, 0.0, 0.1088], ["Ga", 0.6667, 0.3333, 0.1088], ["Ga", 0.8333, 0.6667, 0.1088], ["Ga", 0.8333, 0.1667, 0.1088], ["N", 0.1667, 0.6667, 0.1222], ["N", 0.3333, 1.0, 0.1222], ["N", 0.1667, 0.1667, 0.1222], ["N", 0.3333, 0.5, 0.1222], ["N", 0.5, 0.8333, 0.1222], ["N", 0.5, 0.3333, 0.1222], ["N", 0.6667, 0.6667, 0.1222], ["N", 0.8333, 1.0, 0.1222], ["N", 0.6667, 0.1667, 0.1222], ["N", 0.8333, 0.5, 0.1222], ["N", 0.0, 0.8333, 0.1222], ["N", 1.0, 0.3333, 0.1222], ["Ga", 0.1667, 0.6667, 0.1632], ["Ga", 0.3333, 1.0, 0.1632], ["Ga", 0.1667, 0.1667, 0.1632], ["Ga", 0.3333, 0.5, 0.1632], ["Ga", 0.5, 0.8333, 0.1632], ["Ga", 0.5, 0.3333, 0.1632], ["Ga", 0.6667, 0.6667, 0.1632], ["Ga", 0.8333, 1.0, 0.1632], ["Ga", 0.6667, 0.1667, 0.1632], ["Ga", 0.8333, 0.5, 0.1632], ["Ga", 0.0, 0.8333, 0.1632], ["Ga", 1.0, 0.3333, 0.1632], ["N", 0.0, 0.5, 0.1766], ["N", 0.1667, 0.8333, 0.1766], ["N", 0.0, 0.0, 0.1766], ["N", 0.1667, 0.3333, 0.1766], ["N", 0.3333, 0.6667, 0.1766], ["N", 0.3333, 0.1667, 0.1766], ["N", 0.5, 0.5, 0.1766], ["N", 0.6667, 0.8333, 0.1766], ["N", 0.5, 0.0, 0.1766], ["N", 0.6667, 0.3333, 0.1766], ["N", 0.8333, 0.6667, 0.1766], ["N", 0.8333, 0.1667, 0.1766], ["Ga", 0.0, 0.5, 0.2176], ["Ga", 0.1667, 0.8333, 0.2176], ["Ga", 0.0, 0.0, 0.2176], ["Ga", 0.1667, 0.3333, 0.2176], ["Ga", 0.3333, 0.6667, 0.2176], ["Ga", 0.3333, 0.1667, 0.2176], ["Ga", 0.5, 0.5, 0.2176], ["Ga", 0.6667, 0.8333, 0.2176], ["Ga", 0.5, 0.0, 0.2176], ["Ga", 0.6667, 0.3333, 0.2176], ["Ga", 0.8333, 0.6667, 0.2176], ["Ga", 0.8333, 0.1667, 0.2176], ["N", 0.1667, 0.6667, 0.231], ["N", 0.3333, 1.0, 0.231], ["N", 0.1667, 0.1667, 0.231], ["N", 0.3333, 0.5, 0.231], ["N", 0.5, 0.8333, 0.231], ["N", 0.5, 0.3333, 0.231], ["N", 0.6667, 0.6667, 0.231], ["N", 0.8333, 1.0, 0.231], ["N", 0.6667, 0.1667, 0.231], ["N", 0.8333, 0.5, 0.231], ["N", 0.0, 0.8333, 0.231], ["N", 1.0, 0.3333, 0.231], ["H", 0.3333, 1.0, 0.2523], ["H", 0.1667, 0.1667, 0.2523], ["H", 0.3333, 0.5, 0.2523], ["H", 0.5, 0.8333, 0.2523], ["H", 0.6667, 0.6667, 0.2523], ["H", 0.6667, 0.1667, 0.2523], ["H", 0.8333, 0.5, 0.2523], ["H", 0.0, 0.8333, 0.2523], ["H", 1.0, 0.3333, 0.2523], ["O", 0.1712, 0.8374, 0.9604], ["O", 0.9521, 0.2868, 0.9179], ["Ta", 0.9259, 0.8587, 0.9307], ["P", 0.819, 0.4944, 0.6348], ["O", 0.2572, 0.5447, 0.8026], ["O", 0.7791, 0.4822, 0.8095], ["Ta", 0.8442, 0.623, 0.6963], ["O", 0.7678, 0.9862, 0.7881], ["Ta", 0.5776, 0.4801, 0.8709], ["P", 0.2712, 0.0119, 0.6463], ["P", 0.3515, 0.5635, 0.8937], ["O", 0.534, 0.1892, 0.9105], ["Ta", 0.792, 0.0512, 0.7045], ["O", 0.7964, 0.4857, 0.6669], ["O", 0.6761, 0.5466, 0.7677], ["O", 0.7505, 0.7628, 0.9123], ["O", 0.3286, 0.6849, 0.9613], ["O", 0.5804, 0.4718, 0.912], ["O", 0.6431, 0.3227, 0.9609], ["O", 0.3605, 0.8308, 0.834], ["O", 0.0038, 0.4933, 0.879], ["Ta", 0.0409, 0.4842, 0.9214], ["O", 0.0623, 0.6632, 0.6817], ["O", 0.9254, 0.8107, 0.6869], ["P", 0.5362, 0.0188, 0.6557], ["P", 0.1832, 0.6527, 0.6931], ["P", 0.2882, 0.3161, 0.7071], ["O", 0.3505, 0.1881, 0.9627], ["O", 0.2683, 0.3165, 0.8107], ["O", 0.5389, 0.4944, 0.8292], ["O", 0.3991, 0.4928, 0.7709], ["O", 0.4812, 0.8631, 0.6566], ["O", 0.1355, 0.2857, 0.9612], ["Ta", 0.0548, 0.3882, 0.7405], ["Ta", 0.6134, 0.6537, 0.9395], ["P", 0.6093, 0.6549, 0.8283], ["O", 0.2994, 0.3341, 0.6756], ["O", 0.4921, 0.6141, 0.6674], ["O", 0.1171, 0.7586, 0.8611], ["Ta", 0.0743, 0.9657, 0.7068], ["O", 0.3175, 0.7901, 0.6999], ["P", 0.8596, 0.0295, 0.6354], ["O", 0.216, 0.477, 0.9093], ["O", 0.6217, 0.7866, 0.9634], ["O", 0.905, 0.5859, 0.7285], ["O", 0.9061, 0.547, 0.9205], ["O", 0.9846, 0.0166, 0.6246], ["O", 0.0998, 0.8567, 0.733], ["O", 0.0361, 0.4919, 0.9605], ["O", 0.3105, 0.1369, 0.6272], ["O", 0.8568, 0.1559, 0.6227], ["O", 0.4279, 0.3926, 0.7222], ["Ta", 0.3232, 0.8301, 0.9433], ["O", 0.1649, 0.3427, 0.6248], ["O", 0.4445, 0.6464, 0.7234], ["O", 0.2399, 0.5728, 0.6762], ["O", 0.1718, 0.9979, 0.67], ["O", 0.1807, 0.6994, 0.9102], ["O", 0.6438, 0.6945, 0.8587], ["O", 0.9935, 0.9934, 0.9625], ["Ta", 0.3689, 0.7461, 0.8022], ["O", 0.5102, 0.4793, 0.9613], ["O", 0.3495, 0.0249, 0.873], ["O", 0.6895, 0.0021, 0.7394], ["O", 0.4072, 0.0418, 0.6636], ["O", 0.1354, 0.5787, 0.7232], ["P", 0.419, 0.1648, 0.8885], ["O", 0.7731, 0.5521, 0.8685], ["O", 0.6787, 0.599, 0.7115], ["O", 0.2219, 0.1587, 0.7146], ["O", 0.3946, 0.4735, 0.877], ["Ta", 0.5481, 0.5759, 0.7429], ["O", 0.6526, 0.7706, 0.7564], ["O", 0.6902, 0.3648, 0.6232], ["O", 0.8089, 0.6984, 0.9588], ["O", 0.823, 0.121, 0.9636], ["O", 0.3442, 0.6664, 0.8729], ["Ta", 0.3258, 0.4756, 0.6439], ["O", 0.9994, 0.4878, 0.7656], ["O", 0.1368, 0.3423, 0.7703], ["O", 0.4524, 0.452, 0.6227], ["O", 0.9376, 0.0157, 0.7171], ["O", 0.6542, 0.0966, 0.6768], ["O", 0.498, 0.2826, 0.8655], ["O", 0.746, 0.7024, 0.8096], ["O", 0.3281, 0.203, 0.9061], ["Ta", 0.0542, 0.6774, 0.7578], ["O", 0.3389, 0.6277, 0.6236], ["O", 0.9542, 0.4964, 0.6259], ["O", 0.0185, 0.8128, 0.9053], ["O", 0.4683, 0.6477, 0.9155], ["O", 0.5067, 0.8676, 0.7752], ["P", 0.6628, 0.9105, 0.7668], ["O", 0.9291, 0.6983, 0.781], ["O", 0.8783, 0.058, 0.6669], ["Ta", 0.4699, 0.7368, 0.6884], ["P", 0.2685, 0.4157, 0.791], ["O", 0.2242, 0.7501, 0.7781], ["O", 0.4665, 0.9787, 0.9627], ["Ta", 0.4956, 0.3005, 0.9393], ["O", 0.1871, 0.3661, 0.7169], ["O", 0.8263, 0.6316, 0.625], ["O", 0.9024, 0.251, 0.7212], ["O", 0.724, 0.8931, 0.6267], ["O", 0.4163, 0.8956, 0.9076], ["O", 0.9503, 0.0267, 0.9138], ["O", 0.5642, 0.0653, 0.625], ["P", 0.7762, 0.5916, 0.7933], ["Ta", 0.9556, 0.6288, 0.884], ["O", 0.6605, 0.8658, 0.6948], ["Ta", 0.2964, 0.8177, 0.8757], ["Ta", 0.975, 0.163, 0.9416], ["O", 0.214, 0.8781, 0.6285], ["O", 0.5253, 0.7129, 0.8143]]}, "structure_after_r2scan": {"lattice_angstrom": [[9.567, 5.524, 0.0], [-9.567, 5.524, 0.0], [0.0, 0.0, 47.753]], "sites_fractional": [["Ga", 0.9973, 0.5001, 0.5879], ["Ga", 0.1738, 0.8388, 0.5895], ["Ga", 0.0013, 0.0031, 0.5866], ["Ga", 0.1663, 0.3343, 0.5872], ["Ga", 0.3346, 0.6634, 0.5875], ["Ga", 0.3334, 0.1669, 0.5883], ["Ga", 0.4972, 0.497, 0.5864], ["Ga", 0.673, 0.8395, 0.5889], ["Ga", 0.5079, 0.0057, 0.5878], ["Ga", 0.668, 0.3342, 0.585], ["Ga", 0.8337, 0.6657, 0.5872], ["Ga", 0.8369, 0.1687, 0.5855], ["N", 0.167, 0.6692, 0.5761], ["N", 0.3388, 0.0024, 0.5748], ["N", 0.169, 0.1675, 0.5742], ["N", 0.333, 0.4989, 0.5723], ["N", 0.5033, 0.8355, 0.5758], ["N", 0.4988, 0.3301, 0.5738], ["N", 0.6672, 0.669, 0.5756], ["N", 0.8352, 0.0006, 0.5723], ["N", 0.6709, 0.1692, 0.5731], ["N", 0.8347, 0.5024, 0.5724], ["N", 0.004, 0.8346, 0.5759], ["N", 0.0016, 0.3378, 0.5738], ["Ga", 0.1665, 0.667, 0.5341], ["Ga", 0.3342, 0.0005, 0.5336], ["Ga", 0.1674, 0.1673, 0.5333], ["Ga", 0.333, 0.4996, 0.5326], ["Ga", 0.5008, 0.8337, 0.534], ["Ga", 0.4991, 0.3325, 0.533], ["Ga", 0.6666, 0.6673, 0.5338], ["Ga", 0.8333, 0.9997, 0.5325], ["Ga", 0.6672, 0.1668, 0.5327], ["Ga", 0.834, 0.5005, 0.5325], ["Ga", 0.0009, 0.8335, 0.5338], ["Ga", 0.0007, 0.3345, 0.5331], ["N", 0.0, 0.5, 0.5198], ["N", 0.1667, 0.8333, 0.5198], ["N", 0.0, 0.0, 0.5198], ["N", 0.1667, 0.3333, 0.5198], ["N", 0.3333, 0.6667, 0.5198], ["N", 0.3333, 0.1667, 0.5198], ["N", 0.5, 0.5, 0.5198], ["N", 0.6667, 0.8333, 0.5198], ["N", 0.5, 0.0, 0.5198], ["N", 0.6667, 0.3333, 0.5198], ["N", 0.8333, 0.6667, 0.5198], ["N", 0.8333, 0.1667, 0.5198], ["Ga", 0.0, 0.5, 0.4788], ["Ga", 0.1667, 0.8333, 0.4788], ["Ga", 0.0, 0.0, 0.4788], ["Ga", 0.1667, 0.3333, 0.4788], ["Ga", 0.3333, 0.6667, 0.4788], ["Ga", 0.3333, 0.1667, 0.4788], ["Ga", 0.5, 0.5, 0.4788], ["Ga", 0.6667, 0.8333, 0.4788], ["Ga", 0.5, 0.0, 0.4788], ["Ga", 0.6667, 0.3333, 0.4788], ["Ga", 0.8333, 0.6667, 0.4788], ["Ga", 0.8333, 0.1667, 0.4788], ["N", 0.1667, 0.6667, 0.4654], ["N", 0.3333, 1.0, 0.4654], ["N", 0.1667, 0.1667, 0.4654], ["N", 0.3333, 0.5, 0.4654], ["N", 0.5, 0.8333, 0.4654], ["N", 0.5, 0.3333, 0.4654], ["N", 0.6667, 0.6667, 0.4654], ["N", 0.8333, 1.0, 0.4654], ["N", 0.6667, 0.1667, 0.4654], ["N", 0.8333, 0.5, 0.4654], ["N", 0.0, 0.8333, 0.4654], ["N", 1.0, 0.3333, 0.4654], ["Ga", 0.1667, 0.6667, 0.4244], ["Ga", 0.3333, 1.0, 0.4244], ["Ga", 0.1667, 0.1667, 0.4244], ["Ga", 0.3333, 0.5, 0.4244], ["Ga", 0.5, 0.8333, 0.4244], ["Ga", 0.5, 0.3333, 0.4244], ["Ga", 0.6667, 0.6667, 0.4244], ["Ga", 0.8333, 1.0, 0.4244], ["Ga", 0.6667, 0.1667, 0.4244], ["Ga", 0.8333, 0.5, 0.4244], ["Ga", 0.0, 0.8333, 0.4244], ["Ga", 1.0, 0.3333, 0.4244], ["N", 0.0, 0.5, 0.411], ["N", 0.1667, 0.8333, 0.411], ["N", 0.0, 0.0, 0.411], ["N", 0.1667, 0.3333, 0.411], ["N", 0.3333, 0.6667, 0.411], ["N", 0.3333, 0.1667, 0.411], ["N", 0.5, 0.5, 0.411], ["N", 0.6667, 0.8333, 0.411], ["N", 0.5, 0.0, 0.411], ["N", 0.6667, 0.3333, 0.411], ["N", 0.8333, 0.6667, 0.411], ["N", 0.8333, 0.1667, 0.411], ["Ga", 0.0, 0.5, 0.37], ["Ga", 0.1667, 0.8333, 0.37], ["Ga", 0.0, 0.0, 0.37], ["Ga", 0.1667, 0.3333, 0.37], ["Ga", 0.3333, 0.6667, 0.37], ["Ga", 0.3333, 0.1667, 0.37], ["Ga", 0.5, 0.5, 0.37], ["Ga", 0.6667, 0.8333, 0.37], ["Ga", 0.5, 0.0, 0.37], ["Ga", 0.6667, 0.3333, 0.37], ["Ga", 0.8333, 0.6667, 0.37], ["Ga", 0.8333, 0.1667, 0.37], ["N", 0.1667, 0.6667, 0.3566], ["N", 0.3333, 1.0, 0.3566], ["N", 0.1667, 0.1667, 0.3566], ["N", 0.3333, 0.5, 0.3566], ["N", 0.5, 0.8333, 0.3566], ["N", 0.5, 0.3333, 0.3566], ["N", 0.6667, 0.6667, 0.3566], ["N", 0.8333, 1.0, 0.3566], ["N", 0.6667, 0.1667, 0.3566], ["N", 0.8333, 0.5, 0.3566], ["N", 0.0, 0.8333, 0.3566], ["N", 1.0, 0.3333, 0.3566], ["H", 0.3333, 1.0, 0.3352], ["H", 0.1667, 0.1667, 0.3352], ["H", 0.3333, 0.5, 0.3352], ["H", 0.5, 0.8333, 0.3352], ["H", 0.6667, 0.6667, 0.3352], ["H", 0.6667, 0.1667, 0.3352], ["H", 0.8333, 0.5, 0.3352], ["H", 0.0, 0.8333, 0.3352], ["H", 1.0, 0.3333, 0.3352], ["Ga", 0.0034, 0.4997, 0.9982], ["Ga", 0.166, 0.8338, 0.9998], ["Ga", 0.999, 0.998, 0.0013], ["Ga", 0.1627, 0.3287, 0.9992], ["Ga", 0.3324, 0.6678, 0.0001], ["Ga", 0.3328, 0.1661, 0.0007], ["Ga", 0.4989, 0.4951, 0.0011], ["Ga", 0.6618, 0.8305, 0.0017], ["Ga", 0.4975, 0.9996, 0.0007], ["Ga", 0.6662, 0.332, 0.9997], ["Ga", 0.8307, 0.6699, 0.9976], ["Ga", 0.8303, 0.1618, 0.0015], ["N", 0.1653, 0.6663, 0.0135], ["N", 0.3308, 0.0001, 0.0141], ["N", 0.1661, 0.1654, 0.0138], ["N", 0.331, 0.4978, 0.0119], ["N", 0.4977, 0.8332, 0.0144], ["N", 0.5008, 0.3318, 0.0144], ["N", 0.6646, 0.6633, 0.0138], ["N", 0.8304, 0.9947, 0.0144], ["N", 0.6656, 0.1661, 0.0134], ["N", 0.835, 0.5027, 0.0109], ["N", 0.9979, 0.8301, 0.013], ["N", 0.9979, 0.3315, 0.0133], ["Ga", 0.1662, 0.6667, 0.054], ["Ga", 0.3327, 1.0, 0.0544], ["Ga", 0.1669, 0.1668, 0.0544], ["Ga", 0.3327, 0.4997, 0.0538], ["Ga", 0.4995, 0.8334, 0.0547], ["Ga", 0.5002, 0.3329, 0.0547], ["Ga", 0.6671, 0.6662, 0.0544], ["Ga", 0.8329, 0.9991, 0.0548], ["Ga", 0.6663, 0.1666, 0.0543], ["Ga", 0.8341, 0.5011, 0.053], ["Ga", 0.9996, 0.8323, 0.054], ["Ga", 0.0001, 0.3337, 0.054], ["N", 0.0, 0.5, 0.0678], ["N", 0.1667, 0.8333, 0.0678], ["N", 0.0, 0.0, 0.0678], ["N", 0.1667, 0.3333, 0.0678], ["N", 0.3333, 0.6667, 0.0678], ["N", 0.3333, 0.1667, 0.0678], ["N", 0.5, 0.5, 0.0678], ["N", 0.6667, 0.8333, 0.0678], ["N", 0.5, 0.0, 0.0678], ["N", 0.6667, 0.3333, 0.0678], ["N", 0.8333, 0.6667, 0.0678], ["N", 0.8333, 0.1667, 0.0678], ["Ga", 0.0, 0.5, 0.1088], ["Ga", 0.1667, 0.8333, 0.1088], ["Ga", 0.0, 0.0, 0.1088], ["Ga", 0.1667, 0.3333, 0.1088], ["Ga", 0.3333, 0.6667, 0.1088], ["Ga", 0.3333, 0.1667, 0.1088], ["Ga", 0.5, 0.5, 0.1088], ["Ga", 0.6667, 0.8333, 0.1088], ["Ga", 0.5, 0.0, 0.1088], ["Ga", 0.6667, 0.3333, 0.1088], ["Ga", 0.8333, 0.6667, 0.1088], ["Ga", 0.8333, 0.1667, 0.1088], ["N", 0.1667, 0.6667, 0.1222], ["N", 0.3333, 1.0, 0.1222], ["N", 0.1667, 0.1667, 0.1222], ["N", 0.3333, 0.5, 0.1222], ["N", 0.5, 0.8333, 0.1222], ["N", 0.5, 0.3333, 0.1222], ["N", 0.6667, 0.6667, 0.1222], ["N", 0.8333, 1.0, 0.1222], ["N", 0.6667, 0.1667, 0.1222], ["N", 0.8333, 0.5, 0.1222], ["N", 0.0, 0.8333, 0.1222], ["N", 1.0, 0.3333, 0.1222], ["Ga", 0.1667, 0.6667, 0.1632], ["Ga", 0.3333, 1.0, 0.1632], ["Ga", 0.1667, 0.1667, 0.1632], ["Ga", 0.3333, 0.5, 0.1632], ["Ga", 0.5, 0.8333, 0.1632], ["Ga", 0.5, 0.3333, 0.1632], ["Ga", 0.6667, 0.6667, 0.1632], ["Ga", 0.8333, 1.0, 0.1632], ["Ga", 0.6667, 0.1667, 0.1632], ["Ga", 0.8333, 0.5, 0.1632], ["Ga", 0.0, 0.8333, 0.1632], ["Ga", 1.0, 0.3333, 0.1632], ["N", 0.0, 0.5, 0.1766], ["N", 0.1667, 0.8333, 0.1766], ["N", 0.0, 0.0, 0.1766], ["N", 0.1667, 0.3333, 0.1766], ["N", 0.3333, 0.6667, 0.1766], ["N", 0.3333, 0.1667, 0.1766], ["N", 0.5, 0.5, 0.1766], ["N", 0.6667, 0.8333, 0.1766], ["N", 0.5, 0.0, 0.1766], ["N", 0.6667, 0.3333, 0.1766], ["N", 0.8333, 0.6667, 0.1766], ["N", 0.8333, 0.1667, 0.1766], ["Ga", 0.0, 0.5, 0.2176], ["Ga", 0.1667, 0.8333, 0.2176], ["Ga", 0.0, 0.0, 0.2176], ["Ga", 0.1667, 0.3333, 0.2176], ["Ga", 0.3333, 0.6667, 0.2176], ["Ga", 0.3333, 0.1667, 0.2176], ["Ga", 0.5, 0.5, 0.2176], ["Ga", 0.6667, 0.8333, 0.2176], ["Ga", 0.5, 0.0, 0.2176], ["Ga", 0.6667, 0.3333, 0.2176], ["Ga", 0.8333, 0.6667, 0.2176], ["Ga", 0.8333, 0.1667, 0.2176], ["N", 0.1667, 0.6667, 0.231], ["N", 0.3333, 1.0, 0.231], ["N", 0.1667, 0.1667, 0.231], ["N", 0.3333, 0.5, 0.231], ["N", 0.5, 0.8333, 0.231], ["N", 0.5, 0.3333, 0.231], ["N", 0.6667, 0.6667, 0.231], ["N", 0.8333, 1.0, 0.231], ["N", 0.6667, 0.1667, 0.231], ["N", 0.8333, 0.5, 0.231], ["N", 0.0, 0.8333, 0.231], ["N", 1.0, 0.3333, 0.231], ["H", 0.3333, 1.0, 0.2523], ["H", 0.1667, 0.1667, 0.2523], ["H", 0.3333, 0.5, 0.2523], ["H", 0.5, 0.8333, 0.2523], ["H", 0.6667, 0.6667, 0.2523], ["H", 0.6667, 0.1667, 0.2523], ["H", 0.8333, 0.5, 0.2523], ["H", 0.0, 0.8333, 0.2523], ["H", 1.0, 0.3333, 0.2523], ["O", 0.1749, 0.8422, 0.961], ["O", 0.954, 0.2952, 0.918], ["Ta", 0.9311, 0.8683, 0.9303], ["P", 0.8143, 0.4879, 0.6351], ["O", 0.2513, 0.5502, 0.8018], ["O", 0.7746, 0.4855, 0.8102], ["Ta", 0.834, 0.6179, 0.6959], ["O", 0.7648, 0.9771, 0.7891], ["Ta", 0.5868, 0.4931, 0.8712], ["P", 0.2687, 0.01, 0.6463], ["P", 0.3571, 0.5706, 0.8944], ["O", 0.5539, 0.2025, 0.9101], ["Ta", 0.7868, 0.0489, 0.7047], ["O", 0.7905, 0.4772, 0.6671], ["O", 0.6699, 0.5431, 0.7677], ["O", 0.7552, 0.7703, 0.9126], ["O", 0.33, 0.6899, 0.9618], ["O", 0.5883, 0.4812, 0.9124], ["O", 0.649, 0.326, 0.9612], ["O", 0.3649, 0.8368, 0.8338], ["O", 0.01, 0.5027, 0.8793], ["Ta", 0.046, 0.4923, 0.9216], ["O", 0.0545, 0.6592, 0.6815], ["O", 0.9167, 0.806, 0.6872], ["P", 0.5329, 0.0168, 0.6557], ["P", 0.1748, 0.6485, 0.6929], ["P", 0.2797, 0.3137, 0.7071], ["O", 0.358, 0.1943, 0.9627], ["O", 0.2565, 0.3233, 0.8126], ["O", 0.5362, 0.4967, 0.8296], ["O", 0.3934, 0.4904, 0.7718], ["O", 0.4766, 0.8608, 0.6572], ["O", 0.138, 0.2909, 0.9613], ["Ta", 0.0464, 0.3864, 0.7404], ["Ta", 0.6191, 0.6585, 0.9397], ["P", 0.6056, 0.6564, 0.8277], ["O", 0.2935, 0.3338, 0.6757], ["O", 0.4856, 0.6107, 0.6686], ["O", 0.1286, 0.773, 0.8622], ["Ta", 0.0674, 0.963, 0.7064], ["O", 0.3086, 0.7859, 0.7], ["P", 0.8562, 0.0236, 0.6357], ["O", 0.221, 0.4842, 0.91], ["O", 0.6228, 0.7876, 0.9641], ["O", 0.8964, 0.5857, 0.7284], ["O", 0.9141, 0.5588, 0.9209], ["O", 0.9814, 0.0109, 0.625], ["O", 0.0957, 0.8577, 0.7327], ["O", 0.0389, 0.496, 0.9608], ["O", 0.3077, 0.1353, 0.6274], ["O", 0.8546, 0.1514, 0.6234], ["O", 0.4179, 0.3885, 0.7229], ["Ta", 0.3258, 0.8346, 0.9435], ["O", 0.1652, 0.3379, 0.6251], ["O", 0.4355, 0.6434, 0.7242], ["O", 0.2315, 0.5677, 0.6764], ["O", 0.1686, 0.9941, 0.6699], ["O", 0.1878, 0.7079, 0.9105], ["O", 0.6457, 0.7008, 0.858], ["O", 0.9936, 0.9985, 0.9629], ["Ta", 0.3663, 0.7509, 0.8015], ["O", 0.5166, 0.4834, 0.9618], ["O", 0.3697, 0.0383, 0.8723], ["O", 0.6919, 0.004, 0.7404], ["O", 0.4052, 0.0412, 0.6638], ["O", 0.1275, 0.5767, 0.7232], ["P", 0.4391, 0.1766, 0.8881], ["O", 0.7828, 0.5681, 0.8692], ["O", 0.6687, 0.593, 0.7116], ["O", 0.2136, 0.1566, 0.7144], ["O", 0.4005, 0.4794, 0.8784], ["Ta", 0.5406, 0.5721, 0.743], ["O", 0.6452, 0.7664, 0.7565], ["O", 0.6848, 0.3597, 0.6233], ["O", 0.8127, 0.7047, 0.959], ["O", 0.8283, 0.1284, 0.9638], ["O", 0.351, 0.6737, 0.8735], ["Ta", 0.3249, 0.4753, 0.644], ["O", 0.9934, 0.4886, 0.7658], ["O", 0.1296, 0.3433, 0.7706], ["O", 0.4563, 0.4576, 0.6233], ["O", 0.931, 0.0127, 0.7176], ["O", 0.6505, 0.0949, 0.6768], ["O", 0.514, 0.2966, 0.8657], ["O", 0.7409, 0.7035, 0.8087], ["O", 0.3443, 0.208, 0.9064], ["Ta", 0.0498, 0.6779, 0.7574], ["O", 0.3321, 0.626, 0.6242], ["O", 0.9488, 0.4884, 0.6263], ["O", 0.0286, 0.8227, 0.9064], ["O", 0.4719, 0.6543, 0.9165], ["O", 0.5062, 0.871, 0.7752], ["P", 0.6613, 0.9087, 0.7671], ["O", 0.9243, 0.698, 0.7808], ["O", 0.8727, 0.0486, 0.6673], ["Ta", 0.4609, 0.7338, 0.6891], ["P", 0.2607, 0.4183, 0.7914], ["O", 0.2185, 0.7534, 0.778], ["O", 0.4693, 0.9825, 0.9631], ["Ta", 0.5036, 0.3068, 0.9393], ["O", 0.179, 0.3635, 0.7171], ["O", 0.8238, 0.6267, 0.6256], ["O", 0.8936, 0.2484, 0.7213], ["O", 0.7203, 0.8878, 0.627], ["O", 0.4229, 0.9037, 0.9081], ["O", 0.958, 0.0363, 0.9135], ["O", 0.5613, 0.0614, 0.6251], ["P", 0.7715, 0.5921, 0.7929], ["Ta", 0.9656, 0.6406, 0.8843], ["O", 0.6507, 0.8635, 0.6963], ["Ta", 0.3084, 0.8285, 0.8757], ["Ta", 0.9785, 0.1712, 0.9413], ["O", 0.2135, 0.8762, 0.6287], ["O", 0.5188, 0.7123, 0.8145]]}, "definitions": "The barrier for holes is the channel's valence edge less the insulator's, and that for electrons is the insulator's conduction edge less the channel's. By our own rule, the glass's valence edge passes over one filled level for every 20 anions, which in oxides usually puts it 0.2 to 0.7 eV under the highest, and with nitrogen can put it further. Its conduction edge passes over up to as many empty levels that are spread over fewer than ten atoms.", "run_times": ["r²SCAN and HSE06 on the channel's crystal (4 atoms): 11 s on 16 vCPUs (Intel Xeon).", "melt, quench and vibrations of the glass with PET-MAD, 6 runs (105 atoms): 2,458 to 2,575 s each on 4 vCPUs (AMD EPYC).", "r²SCAN relaxation of the glass in the DFT code, 6 runs (105 atoms): 384 to 1,016 s each on 16 vCPUs (AMD EPYC, Intel Xeon).", "levels of the glass in the DFT code, once with HSE06 and twice with dielectric-dependent PBE0, 6 runs (105 atoms): 274 to 601 s each on 16 vCPUs (AMD EPYC, Intel Xeon).", "melt and quench of the insulator on the channel with PET-MAD, 10 runs (282 atoms): 1,013 to 1,696 s each on 16 vCPUs (AMD EPYC, Intel Xeon).", "r²SCAN relaxation of the stack in the DFT code, 10 runs (372 atoms): 425 to 1,345 s each on 16 vCPUs (AMD EPYC, Intel Xeon)."]}